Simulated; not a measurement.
{"formula": "CaAg3Te3", "space_group": "R-3", "property": "orbital make-up of the electronic states", "method": {"name": "r²SCAN+rVV10, with Löwdin's projections of the states", "program": "our DFT code", "known_error": "In our tests on 61 crystals, our DFT code and VASP agreed within 0.05 eV on a centre and 1 point on a share nine times in ten, but another choice of orbitals often changes a share by 10 to 60% of itself, and typically moves a centre by 0.1 eV, or by 0.3 for an early metal's d and 0.7 for a metal's p."}, "notes": ["Our DFT code projects the states on free atoms' orbitals, made orthogonal by Löwdin's method, and our own script averages over energy, so counts and shares are approximate.", "A shell's centre is the mean energy of the middle 80% of its filled states, over all its element's atoms, and its marks are the means around their 10% and 90% points. Its count includes its share of the bonds, so a formally empty shell has one too.", "Energies are from the Fermi level, and states are counted down to −12 eV, or −17 for Te 5s and Te 5p. A shell may have gaps between its marks, so its centre is a mean and needn't be a level. Weight in a distant band can pull a mark far out, and the centre too.", "Densities of states are of both spins, and are converged to about 5%, except beside narrow peaks and in dips. Those at the Fermi level are averaged over about 0.1 eV, so beside a steep edge they take in its tail.", "The rest of the states lies in shells that aren't named, such as most elements' outer s, or in no orbital, as between the atoms. Most metals' empty p shells aren't projected on, so their neighbours' counts and shares take in part of that weight.", "The empty d shell of Ca is projected on for the shares, and not for the counts.", "The d shell of Ca is wide enough to take in part of the neighbours' states, so its weight at the Fermi level can be too high.", "These states are calculated without spin–orbit coupling, which would split Te 5p."], "structure": {"cell": {"a": 7.736, "c": 22.197}, "sites": [["Ag", "18f", -0.0004, 0.3541, 0.129], ["Ca", "6c", 0, 0, 0.3336], ["Te", "18f", 0.0003, 0.3172, 0.9234]], "relaxed_in": "r²SCAN+rVV10", "starting_structure": "a calculated one from the Alexandria database"}, "values": {"filled_shells": {"Ag 4d": {"electrons_per_atom": 9.9, "centre_eV": -3.96, "lower_mark_eV": -4.8, "upper_mark_eV": -2.4}, "Te 5s": {"electrons_per_atom": 1.8, "centre_eV": -10.93, "lower_mark_eV": -11.3, "upper_mark_eV": -8.0}, "Te 5p": {"electrons_per_atom": 4.9, "centre_eV": -2.24, "lower_mark_eV": -4.7, "upper_mark_eV": -0.4}}, "states_at_the_fermi_level_per_eV_per_atom": 0.48, "mean_states_per_eV_per_atom_in_ranges_from_the_fermi_level": {"−1.5 to 0 eV": 0.81, "−0.3 to 0 eV": 0.64, "0 to 0.3 eV": 0.35, "0 to 1.5 eV": 0.095}, "shares_at_the_fermi_level_percent": {"Te 5p": 75, "Ag 4d": 17, "Ca 3d": 5, "Te 5s": 1, "the rest": 3}, "states_at_the_fermi_level_per_eV_per_atom_of_its_element": {"Ag 4d": 0.19, "Ca 3d": 0.16, "Te 5s": 0.008, "Te 5p": 0.84}}, "ground_state": {"method": "r²SCAN+rVV10", "program": "our DFT code", "energy_above_hull_meV_per_atom": 71, "magnetic_order": "none"}, "notes_on_the_results": {"notes": ["Within 1.5 eV of the Fermi level the density of states, per eV and atom and averaged over about 0.1 eV, is highest (1.00) at −0.40 eV. It stays above half of that from −2.23 to −0.03 eV, which reaches beyond those 1.5 eV. Within 1.5 eV of the Fermi level it is lowest (0.000) at +1.40 eV."]}, "run_times": {"this_property": ["Our DFT code, r²SCAN+rVV10 single point with density of states, 2 runs (14 atoms, 6×6×6 k-mesh, 10×10×10 k-mesh for the density of states): 79 to 89 s each on 16 vCPUs (Intel Xeon).", "Of these, the runs added for the analysis of the shells (methods run: r²SCAN+rVV10) used 21 vCPU-minutes.", "Of these, the runs added for the analysis of the Fermi level (methods run: r²SCAN+rVV10) used 24 vCPU-minutes.", "A calculation may also rest on runs that weren't added for it."]}}